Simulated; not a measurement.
{"formula": "CaSc4Rh5", "space_group": "P4/mmm", "property": "orbital make-up of the electronic states", "method": {"name": "r²SCAN, with Löwdin's projections of the states", "program": "our DFT code", "known_error": "In our tests on 61 crystals, our DFT code and VASP agreed within 0.05 eV on a centre and 1 point on a share nine times in ten, but another choice of orbitals often changes a share by 10 to 60% of itself, and typically moves a centre by 0.1 eV, or by 0.3 for an early metal's d and 0.7 for a metal's p."}, "notes": ["Our DFT code projects the states on free atoms' orbitals, made orthogonal by Löwdin's method, and our own script averages over energy, so counts and shares are approximate.", "A shell's centre is the mean energy of the middle 80% of its filled states, over all its element's atoms, and its marks are the means around their 10% and 90% points. Its count includes its share of the bonds, so a formally empty shell has one too.", "Energies are from the Fermi level, and states are counted down to −12 eV, or −17 for Sc 3d. A shell may have gaps between its marks, so its centre is a mean and needn't be a level. Weight in a distant band can pull a mark far out, and the centre too.", "Densities of states are of both spins, and are converged to about 5%, except beside narrow peaks and in dips. Those at the Fermi level are averaged over about 0.1 eV, so beside a steep edge they take in its tail.", "The rest of the states lies in shells that aren't named, such as most elements' outer s, or in no orbital, as between the atoms. Most metals' empty p shells aren't projected on, so their neighbours' counts and shares take in part of that weight.", "The empty d shell of Ca is projected on for the shares, and not for the counts.", "The d shells of Ca and Sc are wide enough to take in part of the neighbours' states, so their weight in the filled states and at the Fermi level can be too high."], "values": {"filled_shells": {"Sc 3d": {"electrons_per_atom": 1.8, "centre_eV": -2.53, "lower_mark_eV": -3.9, "upper_mark_eV": -0.6}, "Rh 4d": {"electrons_per_atom": 8.5, "centre_eV": -2.56, "lower_mark_eV": -3.8, "upper_mark_eV": -1.4}}, "states_at_the_fermi_level_per_eV_per_atom": 0.28, "mean_states_per_eV_per_atom_in_ranges_from_the_fermi_level": {"−1.5 to 0 eV": 0.55, "−0.3 to 0 eV": 0.32, "0 to 0.3 eV": 0.27, "0 to 1.5 eV": 0.56}, "shares_at_the_fermi_level_percent": {"Sc 3d": 32, "Rh 4d": 31, "Ca 3d": 7, "the rest": 30}, "states_at_the_fermi_level_per_eV_per_atom_of_its_element": {"Ca 3d": 0.21, "Sc 3d": 0.23, "Rh 4d": 0.17}}, "structure": {"cell": {"a": 3.229, "c": 16.44}, "sites": [["Ca", "1a", 0, 0, 0], ["Sc", "2g", 0, 0, 0.2059], ["Sc", "2g", 0, 0, 0.4021], ["Rh", "1d", 0.5, 0.5, 0.5], ["Rh", "2h", 0.5, 0.5, 0.1189], ["Rh", "2h", 0.5, 0.5, 0.3074]], "relaxed_in": "r²SCAN", "starting_structure": "a calculated one from the Open Quantum Materials Database"}, "ground_state": {"method": "r²SCAN", "program": "our DFT code", "energy_above_hull_meV_per_atom": 0, "magnetic_order": "none"}, "notes_on_the_results": {"notes": ["Within 1.5 eV of the Fermi level the density of states, per eV and atom and averaged over about 0.1 eV, is highest (1.58) at the lower end of that range. Within 1.5 eV of the Fermi level it is lowest (0.27) at +0.15 eV."]}, "run_times": {"this_property": ["Our DFT code, r²SCAN single point with density of states, 2 runs (10 atoms, 363 k-points, 1,600-point k-mesh for the density of states): 17 to 19 s each on 16 vCPUs (AMD EPYC).", "Of these, the runs added for the analysis of the shells (methods run: r²SCAN) used 4.5 vCPU-minutes.", "Of these, the runs added for the analysis of the Fermi level (methods run: r²SCAN) used 5.1 vCPU-minutes.", "A calculation may also rest on runs that weren't added for it."]}}